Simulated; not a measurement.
{"formula": "La8AuGa2", "space_group": "C2/m", "property": "electric field gradients and quadrupole couplings", "method": {"name": "r²SCAN", "program": "dft", "known_error": "These runs use's own PAW data, which differ from the ground state's."}, "notes": ["The gradients are for atoms at rest. Vzz is the tensor's principal value of largest size. A coupling is the size of eQVzz/h, for the isotope's tabulated quadrupole moment Q (Stone, IAEA, INDC(NDS)-0833, 2021). A site's number counts its element's sites in the structure's order.", "Spin–orbit coupling is left out, which can move the gradients at and beside Au. In our tests it moved some heavy elements' by next to nothing, and Bi's in Bi₂Se₃ by over half."], "caution": "Some of these results are doubtful; see the notes after them.", "values": {"sites": {"La1": {"Vzz_1e21_V_per_m2": 5.74, "asymmetry": 0.49, "isotope": "139La", "quadrupole_coupling_size_MHz": 28.6, "highest_NQR_line_MHz": 5.98}, "La2": {"Vzz_1e21_V_per_m2": -12.1, "asymmetry": 0.97, "isotope": "139La", "quadrupole_coupling_size_MHz": 60.1, "highest_NQR_line_MHz": 11.6}, "La3": {"Vzz_1e21_V_per_m2": -2.79, "asymmetry": 0.66, "isotope": "139La", "quadrupole_coupling_size_MHz": 13.9, "highest_NQR_line_MHz": 2.84}, "La4": {"Vzz_1e21_V_per_m2": 8.07, "asymmetry": 0.58, "isotope": "139La", "quadrupole_coupling_size_MHz": 40.2, "highest_NQR_line_MHz": 8.31}, "Au": {"Vzz_1e21_V_per_m2": 6.15, "asymmetry": 0.93, "Vzz_axis": "along b", "isotope": "197Au", "quadrupole_coupling_size_MHz": 81.3, "highest_NQR_line_MHz": 46.1}, "Ga": {"Vzz_1e21_V_per_m2": -2.31, "asymmetry": 0.7, "isotope": "69Ga", "quadrupole_coupling_size_MHz": 9.56, "highest_NQR_line_MHz": 5.15}}}, "structure": {"cell": {"a": 19.522, "b": 5.223, "c": 6.954, "beta": 103.9}, "sites": [["La", "4i", 0.0921, 0, 0.4608], ["La", "4i", 0.1609, 0, 0.9724], ["La", "4i", 0.2901, 0, 0.7013], ["La", "4i", 0.4802, 0, 0.2199], ["Au", "2a", 0, 0, 0], ["Ga", "4i", 0.3182, 0, 0.2683]], "relaxed_in": "r²SCAN", "starting_structure": "a calculated one from the Alexandria database"}, "ground_state": {"method": "r²SCAN", "program": "dft", "energy_above_hull_meV_per_atom": 35, "magnetic_order": "none"}, "notes_on_the_results": {"notes": ["By Löwdin's projections in the DFT code, Au's d orbitals hold 9.53 electrons, and dxy + dx²−y² − (dxz + dyz)/2 − dz² is +0.02, with z along the axis of Vzz. These counts move charge from anions to cations, so they compare only between sites with like neighbours, and to about 0.03 electron. A positive imbalance makes Vzz more positive, but uneven p orbitals, which aren't counted, often outweigh it.", "The gradient at Au is less sure than the known error says. Those of linear gold(I) were 11 to 38% too small, and those of square-planar gold(III) up to 1.9 mm/s off, most of all where the measured one is near zero.", "At La1, La2, La3, La4 and Ga, a coarser mesh of k-points may change the gradient by up to a quarter, or by 0.04 × 10²¹ V/m² where it is small.", "Where the asymmetry is near 1, Vzz's sign and axis say little."]}, "run_times": {"this_property": ["r²SCAN single point with electric field gradients (11 atoms, 576 k-points): 2.5 min on 4 vCPUs (Intel Xeon).", "r²SCAN single point with electric field gradients on a coarser k-mesh as a check (11 atoms, 280 k-points): 2.7 min on 4 vCPUs (Intel Xeon).", "r²SCAN single point (11 atoms, 280 k-points): 23 s on 16 vCPUs (AMD EPYC).", "Together these used 27 vCPU-minutes."]}}